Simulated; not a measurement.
{"material": "Ni(001) on SiC(10−10) (4H structure)", "family": "metal films on ceramics with which they would react", "design": {"metal": "Ni(001)", "substrate": "4H-SiC(10-10)"}, "interface": "Ni(001) on SiC(10−10) (4H structure)", "metal_structure": "fcc", "model": "A clean film on a clean face, at 0 K. It is strained to a common cell with at least six of its atoms to a layer, and never to a smaller one or a multiple of that, even where the two lattices match, so it usually meets the face at many different sites. The work of adhesion is the work to part them, or twice the metal's surface energy if that is less. The contact angle follows from it by the Young–Dupré equation.", "method": "r²SCAN+rVV10 with PAW at 450 eV, in the DFT code. The learned potential PET-MAD searched for the face's reconstruction and the film's placing, and DFT relaxed the lowest that it found, with the ceramic's lower half held and the film's outer layers rigid. There is no dipole correction. Each material's crystal and surface energy, and an insulator's band edges, were calculated once beforehand, and aren't among this design's timed runs.", "check_against_measurements": {"summary": "This method failed its check. On 45 pairs that would react, changes in the work of adhesion were 1.3 J/m² from those of liquid drops, mostly read at second hand, where 0.45 was allowed and predicting none gives 0.94. Under half of the large changes had the right sign. The drops' works were divided by 0.78, for temperature. A real drop lies on the products of its reaction, while this film lies on the unreacted crystal. The angle was not scored, and the height and any barrier are unchecked.", "properties": {}}, "warnings": ["The pair was screened for reactions by a potential with no spin, which can miss this metal's."], "work_of_adhesion_J_per_m2": 3.57, "work_to_part_J_per_m2": 3.57, "work_to_part_before_sides_relax_J_per_m2": 4.55, "work_to_part_by_PET_MAD_J_per_m2": 3.66, "given_back_as_sides_relax_J_per_m2": {"film": 0.37, "ceramic": 0.61}, "contact_angle_degrees": 77, "metal_surface_energy_J_per_m2": 2.91, "ceramic_surface_energy_mean_of_both_faces_J_per_m2": 3.38, "first_layer_above_highest_ceramic_atom_angstrom": 1.54, "first_layer_to_nearest_ceramic_atom": {"Ni–Si": {"least_angstrom": 2.14, "mean_angstrom": 2.52, "film_atoms": 16, "film_atoms_near_the_least": 9, "near_means_within_angstrom": 0.35}, "Ni–C": {"least_angstrom": 1.96, "mean_angstrom": 2.48, "film_atoms": 16, "film_atoms_near_the_least": 9, "near_means_within_angstrom": 0.35}}, "in_the_top_angstrom_of_a_cell_of_the_bare_face": "3 C and 3 Si", "area_angstrom2": 92.9, "film_principal_strains": [0.0267, -0.0592], "angle_as_laid_between_film_shortest_in_plane_bond_and_face_shortest_repeat_degrees": 0.0, "k_mesh": [3, 3, 1], "electron_barrier_with_HSE06_edges_eV": 1.74, "ceramic_HSE06_gap_on_its_mesh_eV": 3.14, "barrier_range_over_the_middle_atoms_eV": 0.74, "barrier_definition": "The bulk's HSE06 conduction edge, lined up on the electrostatic potential at the slab's middle atoms, less the slab's r²SCAN+rVV10 Fermi level. The range is the span of those atoms' line-ups. That span is between single sites of a thin, relaxed slab, and isn't the mean's error. In 173 test designs the innermost atoms alone moved the mean by at most about 0.25 eV.", "bulk_HSE06_and_r2SCAN_edges_seconds_on_16_CPUs": 20, "crystals": ["SiC is indexed in P63mc, with a = 3.075 Å, c = 10.067 Å, as DFT relaxed it. It started from the Materials Project's entry mp-11714, which PET-MAD relaxed first."], "structure_relaxed_by_PET_MAD": {"cell_angstrom": [[9.224, 0.0, 0.0], [0.0, 10.067, 0.0], [0.0, 0.0, 27.398]], "elements": ["Si", "Si", "Si", "C", "C", "C", "Si", "Si", "Si", "Si", "Si", "Si", "C", "C", "C", "C", "C", "C", "Si", "Si", "Si", "C", "C", "C", "Si", "Si", "Si", "C", "C", "C", "Si", "Si", "Si", "Si", "Si", "Si", "C", "C", "C", "C", "C", "C", "Si", "Si", "Si", "C", "C", "C", "Si", "Si", "Si", "C", "C", "C", "Si", "Si", "Si", "Si", "Si", "Si", "C", "C", "C", "C", "C", "C", "Si", "Si", "Si", "C", "C", "C", "Si", "Si", "Si", "C", "C", "C", "Si", "Si", "Si", "Si", "Si", "Si", "C", "C", "C", "C", "C", "C", "Si", "Si", "Si", "C", "C", "C", "Ni", "Ni", "Ni", "Ni", "Ni", "Ni", "Ni", "Ni", "Ni", "Ni", "Ni", "Ni", "Ni", "Ni", "Ni", "Ni", "Ni", "Ni", "Ni", "Ni", "Ni", "Ni", "Ni", "Ni", "Ni", "Ni", "Ni", "Ni", "Ni", "Ni", "Ni", "Ni", "Ni", "Ni", "Ni", "Ni", "Ni", "Ni", "Ni", "Ni", "Ni", "Ni", "Ni", "Ni", "Ni", "Ni", "Ni", "Ni", "Ni", "Ni", "Ni", "Ni", "Ni", "Ni", "Ni", "Ni", "Ni", "Ni", "Ni", "Ni", "Ni", "Ni", "Ni", "Ni"], "positions_angstrom": [[1.537, 7.661, 5.551], [4.612, 7.661, 5.551], [7.687, 7.661, 5.551], [1.537, 9.376, 5.5], [4.612, 9.376, 5.5], [7.687, 9.376, 5.5], [9.224, 0.084, 6.136], [3.075, 0.084, 6.136], [6.149, 0.084, 6.136], [0.0, 4.964, 6.415], [3.075, 4.964, 6.415], [6.15, 4.964, 6.415], [0.0, 1.916, 6.32], [3.075, 1.916, 6.32], [6.15, 1.916, 6.32], [0.0, 6.797, 6.117], [3.075, 6.797, 6.117], [6.15, 6.797, 6.117], [1.538, 2.467, 7.105], [4.612, 2.467, 7.105], [7.687, 2.467, 7.105], [1.538, 4.372, 7.177], [4.612, 4.372, 7.177], [7.687, 4.372, 7.177], [0.0, 7.592, 8.034], [3.075, 7.592, 8.034], [6.149, 7.592, 8.034], [0.0, 9.459, 8.021], [3.075, 9.459, 8.021], [6.149, 9.459, 8.021], [1.537, 0.012, 8.9], [4.612, 0.012, 8.9], [7.687, 0.012, 8.9], [1.537, 5.043, 8.969], [4.612, 5.043, 8.969], [7.687, 5.043, 8.969], [1.537, 1.894, 8.959], [4.612, 1.894, 8.959], [7.687, 1.894, 8.959], [1.537, 6.922, 8.884], [4.612, 6.922, 8.884], [7.687, 6.922, 8.884], [0.0, 2.517, 9.816], [3.075, 2.517, 9.816], [6.149, 2.517, 9.816], [0.0, 4.41, 9.816], [3.075, 4.41, 9.816], [6.149, 4.41, 9.816], [1.537, 7.576, 10.724], [4.613, 7.576, 10.728], [7.685, 7.576, 10.728], [1.537, 9.453, 10.71], [4.612, 9.454, 10.709], [7.686, 9.454, 10.709], [9.222, -0.0, 11.61], [3.075, -0.001, 11.611], [6.149, -0.002, 11.613], [-0.004, 5.054, 11.595], [3.076, 5.054, 11.595], [6.148, 5.056, 11.607], [0.008, 1.891, 11.589], [3.066, 1.891, 11.589], [6.15, 1.893, 11.581], [-0.001, 6.936, 11.606], [3.075, 6.936, 11.607], [6.149, 6.937, 11.625], [1.537, 2.52, 12.462], [4.607, 2.534, 12.421], [7.691, 2.534, 12.422], [1.536, 4.412, 12.444], [4.605, 4.424, 12.458], [7.691, 4.424, 12.458], [3.072, 7.565, 13.451], [6.147, 7.56, 13.481], [-0.001, 7.564, 13.45], [3.078, 9.435, 13.406], [6.148, 9.435, 13.415], [9.217, 9.435, 13.404], [1.535, 9.995, 14.343], [4.61, 10.05, 14.348], [7.686, 10.048, 14.346], [1.534, 5.122, 14.191], [4.586, 5.076, 14.249], [7.708, 5.076, 14.249], [1.536, 1.823, 14.249], [4.595, 1.864, 14.158], [7.703, 1.864, 14.159], [1.535, 6.947, 14.287], [4.594, 6.927, 14.328], [7.701, 6.927, 14.326], [9.215, 2.559, 14.997], [3.082, 2.558, 14.995], [6.149, 2.432, 14.977], [9.267, 4.383, 15.018], [3.025, 4.383, 15.017], [6.146, 4.393, 15.022], [13.212, 9.441, 16.515], [13.241, 7.03, 16.282], [13.136, 4.37, 16.731], [13.276, 11.86, 16.813], [10.748, 9.347, 16.523], [10.755, 7.026, 16.278], [10.755, 4.447, 16.483], [10.758, 11.745, 16.505], [8.283, 9.438, 16.514], [8.261, 7.031, 16.28], [8.374, 4.37, 16.731], [8.221, 11.857, 16.799], [15.363, 8.311, 16.248], [15.365, 5.928, 16.363], [15.366, 3.6, 16.762], [15.358, 10.683, 16.437], [14.214, 10.493, 18.488], [14.211, 8.005, 18.351], [14.213, 5.544, 18.426], [14.188, 3.0, 18.568], [11.902, 10.556, 18.353], [11.913, 8.072, 18.268], [11.899, 5.653, 18.315], [11.885, 3.045, 18.349], [9.595, 10.555, 18.349], [9.587, 8.07, 18.266], [9.602, 5.653, 18.315], [9.615, 3.04, 18.347], [7.285, 10.494, 18.486], [7.29, 8.002, 18.353], [7.288, 5.54, 18.426], [7.313, 2.996, 18.567], [13.055, 9.3, 20.164], [13.055, 6.783, 20.164], [13.055, 4.266, 20.164], [13.055, 11.816, 20.164], [10.749, 9.3, 20.164], [10.749, 6.783, 20.164], [10.749, 4.266, 20.164], [10.749, 11.816, 20.164], [8.443, 9.3, 20.164], [8.443, 6.783, 20.164], [8.443, 4.266, 20.164], [8.443, 11.816, 20.164], [15.361, 9.3, 20.164], [15.361, 6.783, 20.164], [15.361, 4.266, 20.164], [15.361, 11.816, 20.164], [14.208, 10.558, 21.898], [14.208, 8.041, 21.898], [14.208, 5.525, 21.898], [14.208, 3.008, 21.898], [11.902, 10.558, 21.898], [11.902, 8.041, 21.898], [11.902, 5.525, 21.898], [11.902, 3.008, 21.898], [9.596, 10.558, 21.898], [9.596, 8.041, 21.898], [9.596, 5.525, 21.898], [9.596, 3.008, 21.898], [7.29, 10.558, 21.898], [7.29, 8.041, 21.898], [7.29, 5.525, 21.898], [7.29, 3.008, 21.898]]}, "structure_relaxed_by_DFT": {"cell_angstrom": [[9.224, 0.0, 0.0], [0.0, 10.067, 0.0], [0.0, 0.0, 27.398]], "elements": ["Si", "Si", "Si", "C", "C", "C", "Si", "Si", "Si", "Si", "Si", "Si", "C", "C", "C", "C", "C", "C", "Si", "Si", "Si", "C", "C", "C", "Si", "Si", "Si", "C", "C", "C", "Si", "Si", "Si", "Si", "Si", "Si", "C", "C", "C", "C", "C", "C", "Si", "Si", "Si", "C", "C", "C", "Si", "Si", "Si", "C", "C", "C", "Si", "Si", "Si", "Si", "Si", "Si", "C", "C", "C", "C", "C", "C", "Si", "Si", "Si", "C", "C", "C", "Si", "Si", "Si", "C", "C", "C", "Si", "Si", "Si", "Si", "Si", "Si", "C", "C", "C", "C", "C", "C", "Si", "Si", "Si", "C", "C", "C", "Ni", "Ni", "Ni", "Ni", "Ni", "Ni", "Ni", "Ni", "Ni", "Ni", "Ni", "Ni", "Ni", "Ni", "Ni", "Ni", "Ni", "Ni", "Ni", "Ni", "Ni", "Ni", "Ni", "Ni", "Ni", "Ni", "Ni", "Ni", "Ni", "Ni", "Ni", "Ni", "Ni", "Ni", "Ni", "Ni", "Ni", "Ni", "Ni", "Ni", "Ni", "Ni", "Ni", "Ni", "Ni", "Ni", "Ni", "Ni", "Ni", "Ni", "Ni", "Ni", "Ni", "Ni", "Ni", "Ni", "Ni", "Ni", "Ni", "Ni", "Ni", "Ni", "Ni", "Ni"], "positions_angstrom": [[1.537, 7.661, 5.551], [4.612, 7.661, 5.551], [7.687, 7.661, 5.551], [1.537, 9.376, 5.5], [4.612, 9.376, 5.5], [7.687, 9.376, 5.5], [9.224, 0.084, 6.136], [3.075, 0.084, 6.136], [6.149, 0.084, 6.136], [0.0, 4.964, 6.415], [3.075, 4.964, 6.415], [6.15, 4.964, 6.415], [0.0, 1.916, 6.32], [3.075, 1.916, 6.32], [6.15, 1.916, 6.32], [0.0, 6.797, 6.117], [3.075, 6.797, 6.117], [6.15, 6.797, 6.117], [1.538, 2.467, 7.105], [4.612, 2.467, 7.105], [7.687, 2.467, 7.105], [1.538, 4.372, 7.177], [4.612, 4.372, 7.177], [7.687, 4.372, 7.177], [0.0, 7.592, 8.034], [3.075, 7.592, 8.034], [6.149, 7.592, 8.034], [0.0, 9.459, 8.021], [3.075, 9.459, 8.021], [6.149, 9.459, 8.021], [1.537, 0.012, 8.9], [4.612, 0.012, 8.9], [7.687, 0.012, 8.9], [1.537, 5.043, 8.969], [4.612, 5.043, 8.969], [7.687, 5.043, 8.969], [1.537, 1.894, 8.959], [4.612, 1.894, 8.959], [7.687, 1.894, 8.959], [1.537, 6.922, 8.884], [4.612, 6.922, 8.884], [7.687, 6.922, 8.884], [0.0, 2.517, 9.816], [3.075, 2.517, 9.816], [6.149, 2.517, 9.816], [0.0, 4.41, 9.816], [3.075, 4.41, 9.816], [6.149, 4.41, 9.816], [1.536, 7.569, 10.721], [4.609, 7.568, 10.722], [7.687, 7.568, 10.722], [1.536, 9.446, 10.71], [4.61, 9.447, 10.711], [7.686, 9.447, 10.711], [9.224, -0.01, 11.61], [3.072, -0.01, 11.611], [6.148, -0.01, 11.608], [-0.001, 5.051, 11.586], [3.073, 5.051, 11.586], [6.148, 5.051, 11.591], [0.01, 1.879, 11.586], [3.062, 1.879, 11.586], [6.148, 1.879, 11.57], [0.0, 6.93, 11.606], [3.072, 6.93, 11.606], [6.148, 6.929, 11.611], [1.536, 2.518, 12.456], [4.606, 2.527, 12.399], [7.69, 2.527, 12.4], [1.536, 4.402, 12.441], [4.606, 4.41, 12.434], [7.69, 4.41, 12.434], [3.072, 7.55, 13.459], [6.147, 7.536, 13.458], [-0.002, 7.55, 13.458], [3.075, 9.426, 13.41], [6.147, 9.421, 13.415], [9.219, 9.426, 13.409], [1.535, 9.995, 14.336], [4.609, 10.05, 14.331], [7.685, 10.048, 14.331], [1.534, 5.1, 14.193], [4.59, 5.052, 14.22], [7.703, 5.052, 14.22], [1.535, 1.818, 14.25], [4.602, 1.855, 14.13], [7.694, 1.854, 14.132], [1.535, 6.922, 14.293], [4.6, 6.898, 14.311], [7.694, 6.898, 14.308], [9.198, 2.558, 14.972], [3.097, 2.557, 14.972], [6.147, 2.455, 14.943], [9.25, 4.371, 14.994], [3.043, 4.37, 14.994], [6.147, 4.369, 14.987], [13.214, 9.435, 16.532], [13.238, 7.01, 16.304], [13.131, 4.329, 16.762], [13.262, 11.854, 16.821], [10.75, 9.327, 16.542], [10.752, 6.987, 16.318], [10.754, 4.435, 16.522], [10.754, 11.736, 16.487], [8.287, 9.434, 16.532], [8.264, 7.013, 16.302], [8.374, 4.332, 16.758], [8.239, 11.854, 16.812], [15.362, 8.292, 16.231], [15.364, 5.904, 16.398], [15.364, 3.565, 16.774], [15.362, 10.691, 16.434], [14.217, 10.504, 18.501], [14.214, 8.017, 18.359], [14.208, 5.555, 18.444], [14.187, 3.013, 18.585], [11.903, 10.559, 18.356], [11.916, 8.072, 18.281], [11.9, 5.663, 18.312], [11.883, 3.037, 18.372], [9.598, 10.56, 18.354], [9.586, 8.072, 18.281], [9.603, 5.663, 18.312], [9.619, 3.037, 18.37], [7.286, 10.506, 18.5], [7.288, 8.018, 18.359], [7.295, 5.555, 18.443], [7.316, 3.012, 18.584], [13.057, 9.309, 20.184], [13.057, 6.793, 20.184], [13.057, 4.276, 20.184], [13.057, 11.826, 20.184], [10.751, 9.309, 20.184], [10.751, 6.793, 20.184], [10.751, 4.276, 20.184], [10.751, 11.826, 20.184], [8.445, 9.309, 20.184], [8.445, 6.793, 20.184], [8.445, 4.276, 20.184], [8.445, 11.826, 20.184], [15.363, 9.309, 20.184], [15.363, 6.793, 20.184], [15.363, 4.276, 20.184], [15.363, 11.826, 20.184], [14.21, 10.568, 21.918], [14.21, 8.051, 21.918], [14.21, 5.534, 21.918], [14.21, 3.018, 21.918], [11.904, 10.568, 21.918], [11.904, 8.051, 21.918], [11.904, 5.534, 21.918], [11.904, 3.018, 21.918], [9.598, 10.568, 21.918], [9.598, 8.051, 21.918], [9.598, 5.534, 21.918], [9.598, 3.018, 21.918], [7.292, 10.568, 21.918], [7.292, 8.051, 21.918], [7.292, 5.534, 21.918], [7.292, 3.018, 21.918]]}, "notes_on_the_results": {"warnings": ["By PET-MAD's energies of known phases, these two would react, by 0.31 eV an atom. This is their contact before any new phase has grown."]}, "run_times": ["search of a film's placings with PET-MAD (160 atoms): 158 s on 16 vCPUs (AMD EPYC).", "r²SCAN+rVV10 relaxation of a slab (160 atoms): 552 s on 60 vCPUs (Intel Xeon).", "r²SCAN+rVV10 relaxation of a slab, 4 runs (64 to 96 atoms): 118 to 2,288 s each on 16 vCPUs (Intel Xeon).", "r²SCAN+rVV10 levels of a slab (160 atoms): 257 s on 60 vCPUs (Intel Xeon)."]}